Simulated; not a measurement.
{"material": "A free film of polar orthorhombic (Pca2₁) Hf0.5Zr0.5O2 with (110) faces, 12 layers of cations thick, at its crystal's own lattice, bare", "series": ["A free film of polar orthorhombic (Pca2₁) Hf0.5Zr0.5O2 with (110) faces, at its crystal's own lattice, bare. What changes is the thickness.", "A free film of a compound in the phase polar orthorhombic (Pca2₁) with (110) faces, 12 layers of cations thick, at its crystal's own lattice, bare. What changes is the compound.", "A free film of Hf0.5Zr0.5O2 with faces that come from the fluorite cube's {110}, 12 layers of cations thick, at its crystal's own lattice, bare. What changes is the phase and its face."], "method": "Plane-wave PAW DFT in VASP 6.6.1, with static nuclei and a 600 eV cutoff, on a neutral periodic film of Zr12Hf12O48 with 14 Å of vacuum and a dipole correction. It was cut from the crystal's r²SCAN+rVV10 structure (indexed on a cell of 5.249, 5.038 and 5.061 Å at 90.0°, 90.0° and 90.0°), with a face of 5.061 × 7.274 Å at 90.0°. Hf and Zr fill alternate planes, which cross the film. Energies are on a 2×1 k-mesh that is shifted off Γ. Levels are on a 2×2 one with Γ, which can miss a band's edge, and so are HSE06's energies, as differences from r²SCAN+rVV10's. One-shot HSE06 is HSE06's energy and levels on r²SCAN+rVV10's orbitals, without self-consistency. There is no vibrational energy, substrate or electrode. The learned potential PET-MAD, with an electrostatic term of ours, relaxed 237 arrangements of a face on 1 cut between the layers of cations, with the inside held, and then 14 whole films. It also relaxed 4 starts made from the forms that like films take at another thickness or strain, in a smaller cell or in a like compound, or from its own with Hf and Zr exchanged. With steps from PET-MAD, r²SCAN+rVV10 relaxed 1 structure. No larger cell was searched, and no other phase unless this film or a like one fell into it. Every atom was free, with no symmetry. The other functionals' values are single points on that structure and on its crystal's. By our own marks, a film keeps its phase if at most a twentieth of its middle layers' bonds break, as few are new, and as vectors they lie within 0.35 Å of the crystal's on average. A bond that moves by over 1.2 Å counts as broken.", "known_errors": ["r²SCAN+rVV10's bare surface energies, as means over Wulff shapes, against 17 measured on oxides, nearly all by calorimetry on powders: 28% off on average (our mark is 25%), and 7 are too large in size; the changes between them are 79% off (mark 50%), and 37 of 49 go the right way. This missed our marks. The measurements disagree too: monoclinic ZrO2 has 3.45 J/m² by its heat of solution (Radha et al., 2009), and 1.93 by that of adsorbing water (Drazin and Castro, 2015).", "r²SCAN+rVV10's shifts of the outer atoms, against 18 from diffraction on TiO2, Al2O3, MgO and ZnO: 64% off on average (our mark is 40%), and 12 are too large in size; 16 of 18 have the right sign. This missed our marks.", "The crystals' ionisation energies in HSE06, one-shot or self-consistent, against 9 from photoemission on oxides and GaN: 7% off on average (our mark is 10%), and 3 are too large in size; the changes between them are 71% off (mark 50%), and 24 of 27 go the right way. This missed our marks.", "A search with twice the effort, from another seed, found a lower form, by over 0.02 J/m², in 0 of 40 bare films that keep their phase. The largest gain was 0.00 J/m², or 0% of their mean surface energy.", "The records give the forms so found, but a film with no such start may have missed as much.", "In PBEsol, Quantum ESPRESSO's energies for each area differ from VASP's by 1.1% on average, in 82 of our bare films.", "On average over the 306 of our bare Hf0.5Zr0.5O2 films that had both, one-shot HSE06 differs from self-consistent HSE06 by 0.2% in the energy for each area, +0.05 eV (+0.6%) in the ionisation energy and +0.13 eV (+2.4%) in the gap."], "thickness_at_the_crystal's_density_nm": 2.18, "r²SCAN+rVV10_phase": "Of the 78 bonds that its middle has as cut, it has broken 0, and it has made 0 new. As vectors they lie 0.02 Å from the crystal's. The coordination there is 6.8. So it keeps its phase.", "energies": {"about": "The film's energy over that of its crystal, for the area of its two faces, so it's their mean.", "surface_energy_J_per_m2": {"r²SCAN+rVV10": 1.967, "r²SCAN": 1.725, "PBEsol": 1.594, "LDA": 1.787, "one-shot HSE06": 1.594, "spread_as_percent_of_the_main_value": 19}, "the_compound's_usual_phase": "monoclinic (P2₁/c)", "the_film's_energy_over_that_phase's_crystal_meV_per_cation": {"r²SCAN+rVV10": 415.9, "r²SCAN": 385.7, "PBEsol": 361.0, "LDA": 386.0, "one-shot HSE06": 371.9}, "its_own_crystal's_part_of_that_meV_per_cation": {"r²SCAN+rVV10": 39.3, "r²SCAN": 55.3, "PBEsol": 55.8, "LDA": 43.9, "one-shot HSE06": 66.7}}, "r²SCAN+rVV10_stress": {"about": "The film's stress beyond its crystal's, as the mean of its two faces. It's positive where a face would shrink, and x is along the cell's first axis.", "surface_stress_N_per_m": {"xx": -2.56, "yy": 0.77, "xy": -0.02}}, "r²SCAN+rVV10_polarisation": {"cations'_mean_shift_against_the_anions_along_x_y_and_the_normal_A": {"in_the_crystal": [-0.289, 0.0, 0.0], "in_the_film's_middle": [-0.289, 0.0, 0.0]}, "about_that_shift": "The film's is the crystal's, plus the mean change in each middle cation's offset from the centre of the 8 anions that are its nearest in the unstrained crystal.", "that_shift_in_the_middle_along_the_crystal's_as_percent_of_it": 100}, "levels_eV": {"the_top's_vacuum_over_the_bottom's": {"r²SCAN+rVV10": 0.01, "r²SCAN": 0.01, "PBEsol": 0.01, "LDA": 0.01}, "about_the_edges": "Against the vacuum beside each face. The film's own edges are its last filled and first empty levels, wherever in the film they lie. The crystal's edges are those of the bulk, placed by the mean potential at the middle layers' cations, so they leave out surface states and confinement.", "the_film's_own_edges": {"r²SCAN+rVV10": {"top": {"ionisation_energy": 5.83, "electron_affinity": 1.82}, "bottom": {"ionisation_energy": 5.83, "electron_affinity": 1.82}, "gap": 4.01}, "one-shot HSE06": {"top": {"ionisation_energy": 6.58, "electron_affinity": 1.37}, "bottom": {"ionisation_energy": 6.58, "electron_affinity": 1.37}, "gap": 5.21}}, "the_crystal's_edges": {"r²SCAN+rVV10": {"top": {"ionisation_energy": 6.16, "electron_affinity": 1.57}, "bottom": {"ionisation_energy": 6.16, "electron_affinity": 1.58}, "gap": 4.58}, "one-shot HSE06": {"top": {"ionisation_energy": 6.91, "electron_affinity": 1.08}, "bottom": {"ionisation_energy": 6.91, "electron_affinity": 1.08}, "gap": 5.83}}}, "r²SCAN+rVV10_structure": {"about": "Coordinations are Hoppe's effective ones, with their weighted bond lengths. An anion's charge is Bader's, with its hydrogens'. A face's anions are those down to 1.2 Å under its outer layer of cations.", "space_group_within_0.05_A": "P2_1", "its_cut_leaves_two_like_faces": true, "the_crystal": {"coordination": 6.8, "bond_A": 2.139, "bader_charge_e": 2.67, "anions": ["4 O on 3 cations at 2.11 Å, -1.33 e", "4 O on 4 cations at 2.18 Å, -1.34 e"]}, "layers_of_cations_from_the_top": {"coordination": [5.3, 6.6, 6.9, 6.8, 6.8, 6.8, 6.8, 6.8, 6.8, 6.9, 6.6, 5.3], "bond_A": [2.068, 2.132, 2.135, 2.14, 2.139, 2.139, 2.139, 2.139, 2.14, 2.135, 2.132, 2.069], "bader_charge_e": [2.59, 2.66, 2.67, 2.67, 2.67, 2.67, 2.67, 2.67, 2.67, 2.67, 2.66, 2.59]}, "spacings_between_them_A": [1.302, 2.217, 1.502, 2.095, 1.556, 2.072, 1.556, 2.095, 1.502, 2.217, 1.302], "their_changes_from_the_crystal's_percent": [-17.4, 7.7, -4.7, 1.7, -1.3, 0.6, -1.3, 1.7, -4.7, 7.7, -17.4], "each_face's_anions_and_any_foreign_ones_inside": {"top": ["1 O on 2 cations at 2.00 Å, -1.26 e", "4 O on 3 cations at 2.11 Å, -1.31 e"], "bottom": ["1 O on 2 cations at 2.00 Å, -1.26 e", "4 O on 3 cations at 2.11 Å, -1.31 e"]}, "cell_A": [[5.061, 0.0, 0.0], [0.0, 7.274, 0.0], [0.0, 0.0, 34.3]], "fractional_positions": {"O": "0.5075 0.5626 0.7962; 0.0687 0.1677 0.7955; 0.9899 0.5500 0.7910; 0.5804 0.0490 0.7806; 0.1001 0.8368 0.7579; 0.4932 0.3382 0.7350; 0.5976 0.7292 0.7320; 0.9897 0.3304 0.7319; 0.4964 0.0411 0.6915; 0.1055 0.6495 0.6910; 0.9949 0.0279 0.6880; 0.6106 0.5311 0.6652; 0.1094 0.3201 0.6525; 0.4967 0.8247 0.6293; 0.6045 0.1996 0.6268; 0.9969 0.8073 0.6268; 0.4969 0.5226 0.5851; 0.1072 0.1288 0.5849; 0.9965 0.5063 0.5818; 0.6139 0.0096 0.5586; 0.1128 0.7997 0.5469; 0.4971 0.3034 0.5239; 0.6073 0.6794 0.5211; 0.9972 0.2863 0.5209; 0.4973 0.0026 0.4790; 0.1074 0.6095 0.4789; 0.9971 0.9854 0.4760; 0.6130 0.4892 0.4530; 0.1138 0.2794 0.4413; 0.4966 0.7826 0.4181; 0.6073 0.1601 0.4150; 0.9969 0.7664 0.4149; 0.4973 0.4817 0.3731; 0.1048 0.0893 0.3731; 0.9969 0.4642 0.3706; 0.6098 0.9690 0.3474; 0.1106 0.7579 0.3347; 0.4951 0.2611 0.3119; 0.6057 0.6396 0.3089; 0.9966 0.2480 0.3085; 0.4900 0.9588 0.2680; 0.0978 0.5598 0.2679; 0.9934 0.9509 0.2650; 0.6005 0.4523 0.2420; 0.0799 0.2400 0.2193; 0.4900 0.7392 0.2089; 0.5685 0.1217 0.2044; 0.0075 0.7265 0.2038", "Zr": "0.7422 0.7830 0.7840; 0.2399 0.0921 0.7449; 0.7399 0.2768 0.6825; 0.2452 0.5690 0.6346; 0.7449 0.7598 0.5773; 0.2456 0.0489 0.5283; 0.7457 0.2399 0.4716; 0.2450 0.5291 0.4226; 0.7454 0.7199 0.3653; 0.2401 0.0121 0.3174; 0.7402 0.1969 0.2551; 0.2424 0.5059 0.2159", "Hf": "0.7586 0.3236 0.7820; 0.2460 0.5691 0.7452; 0.7492 0.8011 0.6783; 0.2456 0.0527 0.6386; 0.7477 0.2770 0.5737; 0.2470 0.5319 0.5320; 0.7470 0.7569 0.4679; 0.2479 0.0119 0.4262; 0.7457 0.2363 0.3614; 0.2496 0.4879 0.3216; 0.7461 0.7200 0.2547; 0.2590 0.9656 0.2180"}}, "run_times": ["a crystal's r²SCAN+rVV10 relaxation in VASP, with steps from PET-MAD, 2 runs (12 atoms): 219 to 255 s each on 16 vCPUs (AMD EPYC).", "a search of the faces with the learned potential PET-MAD, 2 runs (72 atoms): 199 to 236 s each on 16 vCPUs (AMD EPYC, Intel Xeon).", "a film's r²SCAN+rVV10 relaxation in VASP, with steps from PET-MAD (72 atoms): 1,456 s on 16 vCPUs (AMD EPYC).", "relaxations with the learned potential PET-MAD, 2 runs (72 atoms): 43 to 46 s each on 8 vCPUs (AMD EPYC, Intel Xeon).", "a film's single points in VASP, in r²SCAN+rVV10, r²SCAN, PBEsol and the LDA, with Bader's charges by critic2 (72 atoms): 1,222 s on 16 vCPUs (Intel Xeon).", "a film's one-shot HSE06 single point in VASP, after one in r²SCAN+rVV10 (72 atoms): 2,661 s on 16 vCPUs (AMD EPYC).", "a crystal's single points in VASP, in r²SCAN+rVV10, r²SCAN, PBEsol and the LDA, with Bader's charges by critic2 (12 atoms): 133 s on 8 vCPUs (AMD EPYC).", "a crystal's one-shot HSE06 single point in VASP, after one in r²SCAN+rVV10, 3 runs (12 atoms): 177 to 210 s each on 8 vCPUs (AMD EPYC).", "a crystal's single points in VASP, in r²SCAN+rVV10, r²SCAN, PBEsol and the LDA, with Bader's charges by critic2, 2 runs (12 atoms): 215 to 322 s each on 16 vCPUs (AMD EPYC)."]}